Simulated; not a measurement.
{"formula": "Gd4Co3Ga16", "space_group": "P4/mmm", "property": "relaxed structure and formation energy", "method": {"name": "r²SCAN", "program": "dft", "known_error": "On alloys and other crystals with few anions or none in our tests, it missed measured formation enthalpies by 0.05 eV per atom and volumes by 1.5% on average. Its competing phases and elements may have used any of our builds. Put on one zero, their energies agreed within 0.13 meV per atom in nine of ten, but about one magnetic run in fifty ended in another state."}, "notes": ["A learned potential took the relaxation's first steps, and DFT finished it. No distortion of lower symmetry was looked for, except any that an order of spins or orbitals brings, so the crystal may be unstable against one.", "The hull is built from a list of measured and predicted phases of these elements, in the same method. Most of those were relaxed by a learned potential and then loosely by DFT, which in a few left the potential's cell as it was.", "In our tests the cohesive energies of 22 transition metals missed by 0.4 eV per atom on average, and a compound carries its elements' errors in proportion.", "The states at the Fermi level are averaged over about 0.1 eV.", "A label such as Co1 counts that element's sites, in the structure's order.", "Our list of phases has no other structure of this formula, so none was compared.", "r²SCAN puts the magnetic metals Cr, Fe and Co too low in energy beside many of their compounds, so one that has been made can seem unstable, most of all where that element is among its competing phases. In our tests, the formation energies of CoSb, Co₂P, Zr₂Co, HfCo₂, FeGe, FeSi and Cr₃Si lay about 0.1 to 0.2 eV per atom above measured ones, but those of Pt's alloys with Cr or Fe (CrPt₃, FePt, FePt₃ and Fe₃Pt) lay about as far below.", "r²SCAN can choose the wrong magnetic order in a metal."], "structure": {"cell": {"a": 5.999, "c": 11.057}, "sites": [["Gd", "4i", 0, 0.5, 0.1956], ["Co", "1a", 0, 0, 0], ["Co", "2e", 0, 0.5, 0.5], ["Ga", "2g", 0, 0, 0.2194], ["Ga", "2h", 0.5, 0.5, 0.1929], ["Ga", "4j", 0.281, 0.281, 0], ["Ga", "8r", 0.249, 0.249, 0.3858]], "relaxed_in": "r²SCAN", "before_relaxation": {"source": "a calculated one from the Materials Project", "space_group": "P4/mmm", "cell": {"a": 5.999, "c": 11.047}, "sites": [["Gd", "4i", 0, 0.5, 0.1957], ["Co", "1a", 0, 0, 0], ["Co", "2e", 0, 0.5, 0.5], ["Ga", "2g", 0, 0, 0.2193], ["Ga", "2h", 0.5, 0.5, 0.1936], ["Ga", "4j", 0.2811, 0.2811, 0], ["Ga", "8r", 0.2492, 0.2492, 0.3859]]}}, "values": {"formation_energy_eV_per_atom": -0.499, "energy_above_hull_meV_per_atom": 0, "cohesive_energy_eV_per_atom": 3.79, "band_gap_eV": 0.0, "states_at_fermi_level_per_eV_per_atom": 0.18, "unenhanced_sommerfeld_coefficient_mJ_per_K2_per_mol_of_atoms": 0.41, "density_g_per_cm3": 8.02, "volume_Å3_per_atom": 17.3, "magnetic_order": "antiferromagnetic", "kind_of_order_is_decided_in_this_method": true, "net_moment_μB_per_formula_unit": 0.0, "dimensions_of_bonding": 3, "is_polar": false, "nearest_neighbours_Å": {"Co–Ga": 2.38, "Ga–Ga": 2.52, "Gd–Ga": 2.99}, "neighbours": {"Gd": "12 Ga at 2.99 to 3.04 Å", "Co1": "6 Ga (4 at 2.38 and 2 at 2.43 Å) [octahedron]", "Co2": "8 Ga at 2.47 Å [cube]", "Ga1 and Ga3": "1 Co at 2.38 to 2.43 Å, 4 Ga at 2.63 to 2.83 Å and 4 Gd at 3.01 to 3.04 Å", "Ga2": "8 Ga (4 at 2.83 and 4 at 3.01 Å) and 4 Gd at 3.00 Å [cuboctahedron]", "Ga4": "2 Co at 2.47 Å, 7 Ga at 2.52 to 3.01 Å and 2 Gd at 2.99 Å"}, "shortest_distances_of_other_pairs_Å": {"Gd–Co": 3.37}, "lowest_mixture_of_other_formulas": [{"formula": "GdCoGa5", "space_group": "P4/mmm", "share_of_atoms": 0.685, "formation_energy_eV_per_atom": -0.437, "structure_is_by_analogy": true}, {"formula": "GdGa2", "space_group": "P6/mmm", "share_of_atoms": 0.163, "formation_energy_eV_per_atom": -0.743, "structure_is_from": "the Materials Project"}, {"formula": "Gd2Co3Ga9", "space_group": "Cmcm", "share_of_atoms": 0.152, "formation_energy_eV_per_atom": -0.439, "structure_is_from": "the Materials Project"}], "energy_above_that_mixture_meV_per_atom": -12}, "notes_on_the_results": {"notes": ["The formation energy is relative to ferromagnetic hcp Gd, ferromagnetic fcc Co (lower in r²SCAN than its usual form) and α-Ga.", "The relaxed crystal is itself among the listed phases, one from the Materials Project, and the Materials Project or the COD lists a sample in its space group."]}, "run_times": {"relaxation_and_ground_state": ["r²SCAN single point (23 atoms, 32 k-points, spin-polarised): 35 s on 4 vCPUs (Intel Xeon).", "r²SCAN single point, 16 runs (spin-polarised): from 15 s (23 atoms, 150 k-points, light settings) to 56 s (46 atoms, 64 k-points, light settings) on 16 vCPUs (AMD EPYC), summing to 9.2 min.", "r²SCAN relaxation (23 atoms, 100 k-points, spin-polarised, 5 steps): 19 s on 16 vCPUs (AMD EPYC).", "r²SCAN single point with band energies (23 atoms, 216 k-points, bands at 107 k-points, spin-polarised): 83 s on 16 vCPUs (AMD EPYC).", "Together these used 3.0 vCPU-hours."]}}